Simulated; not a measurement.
{"material": "amorphous In₇₁Zn₂₉ oxide", "family": "amorphous oxide semiconductors", "design": {"base": "In", "second": "Zn", "second_percent": 29, "third": null, "third_percent": 0, "fourth": null, "fourth_percent": 0}, "nominal_atomic_percent": {"In": 30.15, "O": 57.54, "Zn": 12.31}, "method": "One cell of this glass, which learned potentials quenched from the melt and DFT then relaxed. One cell's values scatter about the glass's. Springs kept the hot anions from pairing. So fast a quench leaves more disorder than a real glass has, and the composition may really crystallise or unmix. VASP then calculated the cells in r²SCAN+rVV10 at one k-point, without spin. A cell counts as relaxed if no force is over 0.15 eV/Å. A learned potential proposes how the ions follow a strain or a field, and directions in which it slides are pinned. That can leave one cell's modulus a fifth too high. The moduli are Voigt's averages, an upper bound. Neighbours are counted within 1.32 times the cation's usual distance to its three nearest anions, and their means are over the cations. The mean bond length averages each kind of bond's median. The formation energy is from the elements' crystals and molecules, whose runs had their own cutoff and k-meshes, with no correction. The electrons' responses are plain r²SCAN's. ε∞ is from our DFT code, by perturbation theory on a 3×3×3 mesh, with the cells as VASP had relaxed them. The ions' part of κ is VASP's, with Born charges from a finite field at one k-point. The spectrum is VASP's, of independent electrons on a 3×3×3 mesh, with the empty bands raised by HSE06's shift. Tauc's line is fitted where α is 30,000 to 200,000 per cm, and no gap is given where it ends well below the cells' lowest transitions. The index is at 633 nm, from our DFT code's ε∞, with that spectrum's dispersion.", "check_against_measurements": {"summary": "Against measurements on dense films and bulk glasses of oxides and oxynitrides, this method's mean error, and its root-mean-square error in a change, were: density 1% low and 5% (45 cases); Young's modulus 18% low and 21% (29 cases); index 1% high and 3% (34 cases); dielectric constant κ 3% low and 37% (76 cases); Tauc gap 13% low and 23% (31 cases, and 1 with no value). Over amorphous materials of all sorts, they were 1% high and 2% for 50 bond lengths, and 1% high and 13% for 53 coordination numbers. No formation energy or thermal conductivity was compared. Those cases had ε∞ from VASP's finite field at one k-point, so the index and κ with our DFT code's ε∞ haven't been compared with measurements.", "properties": {"density": {"bar": "met", "least_change_taken_as_resolved": "12%"}, "Young's modulus": {"bar": "missed, with an error in a change of 21% (23% among films), against a bar of 11% and 64% for predicting no change", "least_change_taken_as_resolved": "26%"}, "refractive index": {"bar": "missed, with an error in a change of 4.1% among films, against a bar of 3.5% and 19% for predicting no change", "least_change_taken_as_resolved": "7%"}, "dielectric constant κ": {"bar": "missed, with an error in a change of 37% (45% among films), against a bar of 15% and 90% for predicting no change", "least_change_taken_as_resolved": "57%"}, "mean bond length": {"bar": "missed, with an error in a change of 2.7% among films, against a bar of 2% and 22% for predicting no change", "least_change_taken_as_resolved": "4%"}, "mean coordination number": {"bar": "missed, with an error in a change of 13% (15% among films), against a bar of 10% and 69% for predicting no change", "least_change_taken_as_resolved": "17%"}}}, "atoms_in_the_cell": {"In": 30, "O": 57, "Zn": 12}, "density_g_per_cm3": 6.637, "youngs_modulus_gpa": 86.459, "mean_coordination": 5.19, "mean_bond_length_angstrom": 2.112, "formation_energy_ev_per_atom": -1.715, "static_dielectric_constant": 16.25, "refractive_index": 2.247, "bulk_modulus_gpa": 96.443, "shear_modulus_gpa": 32.008, "electronic_dielectric_constant": 4.62, "hse06_gap_between_levels_at_gamma_ev": 1.982, "failures": [], "structure_from_the_learned_potential": {"cubic_cell_side_angstrom": 10.911, "positions_angstrom": {"In": [[4.027, 1.876, 9.635], [1.831, 10.519, 9.573], [10.112, 10.575, 7.286], [0.812, 0.362, 4.501], [1.759, 4.726, 8.905], [3.768, 10.899, 6.202], [4.137, 3.383, 6.611], [9.56, 3.159, 2.637], [7.762, 7.782, 7.924], [8.918, 10.25, 3.128], [0.579, 8.382, 1.419], [6.851, 1.289, 0.537], [4.324, 5.111, 3.835], [9.959, 2.617, 9.721], [7.04, 1.071, 8.209], [6.806, 10.347, 5.333], [3.646, 7.592, 1.473], [6.51, 4.371, 8.732], [1.062, 1.092, 1.324], [1.158, 4.737, 1.416], [6.758, 5.026, 1.033], [9.949, 7.821, 5.376], [4.233, 6.996, 9.365], [2.532, 8.163, 4.497], [4.058, 10.654, 2.468], [1.15, 4.823, 5.056], [9.677, 5.036, 7.7], [6.404, 2.411, 3.424], [9.254, 9.948, 10.504], [9.151, 2.325, 5.734]], "O": [[7.446, 6.852, 1.705], [7.704, 8.508, 6.015], [2.255, 4.254, 3.198], [0.633, 4.353, 7.043], [10.834, 2.777, 0.876], [2.772, 0.832, 0.114], [2.036, 9.942, 5.469], [4.711, 6.17, 0.292], [5.873, 6.004, 5.061], [2.024, 6.745, 8.75], [8.715, 9.603, 8.593], [7.88, 3.499, 4.542], [0.754, 9.325, 8.169], [5.521, 3.271, 10.402], [2.894, 3.121, 8.317], [2.335, 1.001, 3.007], [5.86, 2.726, 7.601], [2.755, 1.905, 5.779], [6.066, 8.03, 9.041], [4.808, 3.104, 4.57], [10.615, 3.389, 4.392], [7.634, 5.617, 7.383], [5.702, 0.53, 9.793], [2.411, 4.036, 10.85], [9.884, 7.135, 7.502], [10.108, 9.862, 5.19], [3.079, 0.528, 8.144], [4.848, 10.682, 4.443], [5.26, 4.245, 2.202], [0.337, 10.226, 0.306], [8.748, 6.347, 4.557], [4.746, 5.401, 8.095], [10.446, 0.818, 2.859], [8.399, 1.23, 9.993], [9.996, 8.425, 2.808], [7.939, 10.269, 1.134], [10.097, 7.774, 10.652], [7.141, 9.092, 3.519], [8.272, 0.621, 6.654], [10.031, 5.214, 1.776], [2.324, 9.137, 2.482], [0.877, 6.905, 4.861], [3.72, 8.121, 6.322], [8.88, 3.096, 7.832], [3.216, 5.066, 5.707], [7.717, 2.992, 1.692], [5.38, 1.288, 1.967], [3.4, 8.96, 9.365], [1.756, 6.736, 1.034], [4.925, 9.195, 1.228], [10.611, 4.71, 9.642], [7.798, 0.887, 4.059], [5.674, 10.59, 7.151], [7.855, 5.051, 10.205], [0.051, 1.301, 6.208], [3.932, 7.077, 3.43], [0.296, 1.132, 8.91]], "Zn": [[5.159, 9.754, 8.951], [0.201, 7.61, 8.988], [7.519, 5.08, 5.487], [4.571, 6.445, 6.45], [4.155, 4.25, 0.579], [3.03, 2.52, 3.914], [6.712, 8.662, 1.626], [2.382, 8.432, 7.588], [9.481, 5.912, 10.855], [9.097, 6.687, 2.69], [1.52, 1.898, 7.418], [6.935, 7.472, 4.461]]}}, "structure_relaxed_by_dft": {"cubic_cell_side_angstrom": 10.875, "positions_angstrom": {"In": [[4.058, 1.879, 9.614], [1.827, 10.497, 9.568], [10.048, 10.52, 7.225], [0.813, 0.4, 4.5], [1.749, 4.694, 8.876], [3.756, 10.844, 6.188], [4.122, 3.365, 6.607], [9.535, 3.131, 2.662], [7.702, 7.798, 7.882], [8.89, 10.206, 3.096], [0.572, 8.363, 1.415], [6.85, 1.231, 0.564], [4.293, 5.104, 3.829], [9.901, 2.684, 9.74], [7.048, 0.966, 8.186], [6.75, 10.318, 5.259], [3.637, 7.577, 1.433], [6.529, 4.296, 8.664], [1.075, 1.127, 1.319], [1.129, 4.734, 1.387], [6.754, 4.91, 0.95], [9.932, 7.807, 5.333], [4.21, 6.93, 9.329], [2.559, 8.181, 4.472], [4.039, 10.631, 2.39], [1.153, 4.825, 5.051], [9.631, 5.093, 7.74], [6.373, 2.423, 3.402], [9.271, 9.978, 10.429], [9.188, 2.405, 5.803]], "O": [[7.586, 6.781, 1.401], [7.69, 8.524, 5.975], [2.258, 4.252, 3.172], [0.586, 4.372, 7.028], [10.805, 2.8, 0.89], [2.815, 0.824, 0.151], [1.993, 9.906, 5.489], [4.708, 6.124, 0.297], [5.84, 5.971, 5.059], [2.029, 6.709, 8.682], [8.581, 9.672, 8.546], [7.88, 3.462, 4.535], [0.72, 9.319, 8.169], [5.529, 3.293, 10.401], [2.879, 3.091, 8.303], [2.32, 1.0, 3.006], [5.793, 2.624, 7.644], [2.745, 1.881, 5.768], [6.02, 7.987, 9.017], [4.803, 3.098, 4.584], [10.616, 3.376, 4.407], [7.591, 5.635, 7.357], [5.701, 0.501, 9.785], [2.406, 4.001, 10.822], [9.83, 7.183, 7.489], [10.066, 9.853, 5.142], [3.101, 0.498, 8.145], [4.777, 10.563, 4.396], [5.292, 4.25, 2.232], [0.36, 10.216, 0.333], [8.702, 6.33, 4.556], [4.739, 5.327, 8.059], [10.396, 0.849, 2.852], [8.388, 1.248, 9.975], [9.974, 8.379, 2.825], [7.937, 10.211, 1.102], [10.055, 7.815, 10.603], [7.128, 8.979, 3.438], [8.243, 0.674, 6.562], [9.992, 5.194, 1.808], [2.326, 9.121, 2.456], [0.907, 6.909, 4.864], [3.725, 8.118, 6.314], [8.821, 3.144, 7.833], [3.19, 5.046, 5.705], [7.708, 2.954, 1.683], [5.324, 1.324, 1.936], [3.348, 8.895, 9.39], [1.745, 6.724, 0.997], [4.946, 9.152, 1.187], [10.606, 4.772, 9.653], [7.683, 0.834, 3.946], [5.661, 10.512, 7.116], [7.929, 4.871, 10.121], [0.068, 1.296, 6.237], [3.924, 7.063, 3.397], [0.293, 1.174, 8.957]], "Zn": [[5.089, 9.713, 8.958], [0.228, 7.567, 8.979], [7.496, 5.05, 5.469], [4.535, 6.422, 6.45], [4.124, 4.213, 0.644], [3.028, 2.513, 3.904], [6.733, 8.564, 1.537], [2.348, 8.422, 7.556], [9.334, 6.008, 0.013], [9.026, 6.656, 2.699], [1.526, 1.859, 7.441], [6.87, 7.457, 4.495]]}}, "run_times": ["melt and quench on the learned potential PET-MAD-S 1.6, 5 runs (99 atoms): 2,099 to 6,553 s each on 16 vCPUs (AMD EPYC, Intel Xeon).", "r²SCAN response to a field in our DFT code, 4 runs (99 to 101 atoms): 30 to 31 s each on one H100."]}